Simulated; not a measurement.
{"formula": "Li2S", "space_group": "Fm-3m", "property": "relaxed structure and ground state", "method": {"name": "r²SCAN+rVV10", "program": "dft", "in_general": "The crystal is relaxed with density functional theory in a plane-wave PAW code, using r²SCAN+rVV10, with spin. That is r²SCAN, a meta-GGA functional, with the nonlocal rVV10 term for dispersion forces. DFT starts from a learned potential's guess (PET-MAD or PET-OMat) where that lies near the starting structure, and from the starting structure too where the guess goes far. A few collinear magnetic orders are tried wherever a moment survives, and the relaxation keeps the starting symmetry unless such an order lowers it. All this is at 0 K, for perfectly ordered crystals, without zero-point energy, spin–orbit coupling or a Hubbard U."}, "structure": {"cell": {"a": 5.673}, "sites": [["Li", "8c", 0.25, 0.25, 0.25], ["S", "4a", 0, 0, 0]], "relaxed_in": "r²SCAN+rVV10", "starting_structure": "a measured one from the Crystallography Open Database", "before_relaxation": {"space_group": "Fm-3m", "cell": {"a": 5.723}, "sites": [["Li", "8c", 0.25, 0.25, 0.25], ["S", "4a", 0, 0, 0]]}}, "values": {"volume_Å3_per_atom": 15.21, "density_g_per_cm3": 1.67, "formation_energy_eV_per_atom": -1.511, "cohesive_energy_eV_per_atom": 3.62, "band_gap_eV": 3.8, "least_direct_gap_eV": 4.94, "magnetic_order": "none"}, "measured": ["Measured at an unlisted temperature: a = 5.723 Å (Solid State Ionics, Proc. Symp. A2 Int. Conf. Adv. Mater. 1991, 325, 1992; COD 1539542). The relaxed volume is 2.6% smaller."], "notes_on_the_results": {"notes": ["Relaxed Li₂S: space group Fm-3m, 3 atoms in the primitive cell, 15.21 Å³ per atom, 1.67 g/cm³", "Neighbours: Li has 4 S at 2.46 Å [LiS₄ tetrahedron]. S has 8 Li at 2.46 Å [SLi₈ cube]. The shortest Li–Li distance is 2.84 Å.", "Formation energy: −1.511 eV per atom, from bcc Li (space group Im-3m) and orthorhombic S₈ (space group Fddd).", "Cohesive energy: 3.62 eV per atom, from free atoms. The elements' own are Li 1.62, S 3.08. The calculated values leave out spin–orbit coupling.", "Magnetism: no moments survive from a start with parallel spins.", "Band gap (r²SCAN+rVV10): 3.80 eV, indirect, from Γ to X. The least direct gap is 4.94 eV, at Γ."]}, "run_times": {"this_calculation": ["r²SCAN+rVV10 single point, 2 runs (3 atoms): 4 s (6×6×6 k-mesh, spin-polarised) and 7 s (9×9×9 k-mesh) on 4 vCPUs (Intel Xeon).", "r²SCAN+rVV10 relaxation (3 atoms, 6×6×6 k-mesh, 4 steps): 4 s on 4 vCPUs (Intel Xeon).", "r²SCAN+rVV10 single point with band energies, 2 runs (3 atoms, 6×6×6 k-mesh): 4 s (bands at 52 k-points) and 7 s (bands at 5 k-points) on 4 vCPUs (Intel Xeon).", "Together these used 1.7 vCPU-minutes."]}}